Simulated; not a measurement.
{"formula": "Sc2Ni5GaB2", "space_group": "P4/mbm", "property": "Bader charges", "method": {"name": "r²SCAN, with Bader's analysis of the density", "program": "our DFT code", "known_error": "In our tests on over 100 crystals, our DFT code's and VASP's mean charges of an element differed by 0.01 e in the median, and by about 0.3 e at most, in perchlorates, where our DFT code's match a calculation with all the electrons."}, "notes": ["Sites are numbered by element in the order of the structure's list, and are given only where an element's atoms differ by 0.05 e or more.", "A Bader charge is not an oxidation state: in a salt it's usually smaller, and in an alloy it also counts how the atoms share the space.", "Our own script averages the atoms' charges, and gives any maximum of the density on a bond between two like atoms of a non-metal or metalloid to those atoms.", "Electrons between the atoms, as in an electride, count as an atom's unless the density has a maximum there."], "structure": {"cell": {"a": 8.713, "c": 3.033}, "sites": [["Sc", "4g", 0.1785, 0.6785, 0], ["Ni", "2c", 0, 0.5, 0.5], ["Ni", "8j", 0.0673, 0.2251, 0.5], ["Ga", "2a", 0, 0, 0], ["B", "4g", 0.3825, 0.8825, 0]], "relaxed_in": "r²SCAN", "starting_structure": "a calculated one from the Alexandria database"}, "values": {"mean_charges_e": {"Sc": 1.58, "Ni": -0.44, "Ga": 0.08, "B": -0.51}, "charges_of_unlike_sites_e": {"Ni1": -0.35, "Ni2": -0.47}, "mean_basin_volumes_Å3": {"Sc": 9.7, "Ni": 12.9, "Ga": 14.2, "B": 8.7}}, "ground_state": {"method": "r²SCAN", "program": "our DFT code", "energy_above_hull_meV_per_atom": 53, "magnetic_order": "none"}, "run_times": {"this_property": ["Our DFT code, r²SCAN single point with Bader charges (20 atoms, 352 k-points): 95 s on 4 vCPUs (Intel Xeon)."]}}